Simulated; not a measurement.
{"formula": "Cs2LiGaBi2", "space_group": "Ibam", "property": "spin–orbit splittings at the band edges", "method": {"name": "r²SCAN with spin–orbit coupling", "program": "dft", "known_error": "In our tests on 11 semiconductors with no atom heavier than tellurium, r²SCAN's split-off energies were typically 5% under the measured ones (in Carrier and Wei, arXiv:cond-mat/0403409), while its gaps are usually too narrow, and its spin splittings have had only one test against measurement (Sakano et al., arXiv:1205.3005)."}, "notes": ["The bands, and so the gap, were made self-consistent with spin–orbit coupling, with no atom moved.", "The remaining notes are on the crystal's structure and ground state.", "Without spin–orbit coupling, the gap in r²SCAN+rVV10 of a compound of Pb, Bi or Po can be far wider than the real one, as it is in PbTe and Bi₂Te₃.", "With spin–orbit coupling a gap in r²SCAN+rVV10 is usually too narrow, so it needn't be nearer the real one than the gap without."], "structure": {"cell": {"a": 7.124, "b": 17.186, "c": 7.106}, "sites": [["Cs", "8j", 0.2361, 0.1694, 0], ["Li", "4a", 0, 0, 0.25], ["Ga", "4b", 0.5, 0, 0.25], ["Bi", "8j", 0.226, 0.4129, 0]], "relaxed_in": "r²SCAN+rVV10", "starting_structure": "a calculated one from the Alexandria database"}, "values": {"r²SCAN_gap_without_the_coupling_eV": 0.57, "r²SCAN_gap_with_the_coupling_eV": 0.0}, "ground_state": {"method": "r²SCAN+rVV10", "program": "dft", "energy_above_hull_meV_per_atom": 0, "magnetic_order": "none"}, "notes_on_the_results": {"notes": ["With the coupling any gap is under 0.05 eV in this functional, so there are no band edges to tell of.", "HSE06 with the coupling keeps a gap, of 0.17 eV.", "The remaining notes are on the crystal's structure and ground state.", "Spin–orbit coupling takes the ground state's density of states at the Fermi level from 0.00 to 0.02 per eV per atom."]}, "run_times": {"this_property": ["r²SCAN single point, 2 runs (12 atoms): 16 s (24 k-points) and 34 s (120 k-points) on 4 vCPUs (Intel Xeon).", "r²SCAN single point with band energies (12 atoms, 72 k-points, bands at 54 k-points): 11 s on 16 vCPUs (AMD EPYC).", "r²SCAN single point with band energies, 2 runs (12 atoms, 72 k-points): 31 s (bands at 15 k-points) and 36 s (bands at 23 k-points) on 4 vCPUs (Intel Xeon).", "r²SCAN+SOC single point with band energies (12 atoms, 32 k-points, with a search for the band edges over many further k-points): 31 s on 16 vCPUs (Intel Xeon).", "Together these used 19 vCPU-minutes."]}}